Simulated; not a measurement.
{"formula": "C4H12F3FeN2O4S", "space_group": "P-1", "property": "magnetic ground state among collinear orders", "method": {"name": "r²SCAN+rVV10", "program": "dft", "known_error": "On insulators without a U in our tests, it told rightly whether a magnet has a net moment or is an antiferromagnet in 124 of 135, missed measured ordered moments by 0.4 μB on average, and gave an order to 9 of 22 that really have none. Its competing phases and elements may have used one too. Put on one zero, their energies agreed within 0.13 meV per atom in nine of ten, but about one magnetic run in fifty ended in another state."}, "notes": ["The moments are spins alone, and a site's is that within a sphere whose radius is about 0.4 of its atom's shortest bond.", "A label such as Fe1 counts that element's sites, in the structure's order.", "Without a U, the gap in r²SCAN+rVV10 of a compound with moments on an open d shell can be several times too narrow."], "caution": "Some of these results are doubtful; see the notes after them.", "values": {"magnetic_order": "ferrimagnetic", "kind_of_order_is_decided_in_this_method": true, "net_moment_μB_per_formula_unit": 0.0, "site_moments_μB": {"Fe1": 3.94, "Fe2": -3.94, "O1": 0.07, "O4": -0.06, "F1": 0.13, "F3": -0.12}, "list_of_orders": [{"order": "spins opposed in all of the Fe1–Fe2 pairs at 3.66 Å, none at 7.84 Å and all at 8.21 Å", "energy_meV_per_magnetic_atom": -48}, {"order": "spins opposed in all of the Fe1–Fe2 pairs at 3.66 Å, none at 7.84 Å and none at 8.21 Å", "energy_meV_per_magnetic_atom": -48}, {"order": "spins opposed in all of the Fe1–Fe2 pairs at 3.66 Å, all at 7.84 Å and none at 8.21 Å", "energy_meV_per_magnetic_atom": -48}, {"order": "the ground state's order (spins opposed in all of the Fe1–Fe2 pairs at 3.66 Å, all at 7.84 Å and all at 8.21 Å)", "energy_meV_per_magnetic_atom": -48}, {"order": "parallel spins", "energy_meV_per_magnetic_atom": 0}]}, "structure": {"cell": {"a": 7.308, "b": 8.35, "c": 8.479, "alpha": 70.79, "beta": 73.2, "gamma": 69.27}, "sites": [["N", "2i", 0.0776, 0.1496, 0.4329], ["N", "2i", 0.3009, 0.5149, 0.9928], ["H", "2i", 0.0882, 0.1761, 0.3033], ["H", "2i", 0.137, 0.8452, 0.3425], ["H", "2i", 0.1319, 0.2374, 0.4556], ["H", "2i", 0.1581, 0.5939, 0.9824], ["H", "2i", 0.2217, 0.6977, 0.5288], ["H", "2i", 0.2103, 0.9527, 0.6265], ["H", "2i", 0.2484, 0.4578, 0.2593], ["H", "2i", 0.3074, 0.3871, 1.0011], ["H", "2i", 0.3178, 0.6542, 0.1499], ["H", "2i", 0.3589, 0.9606, 0.4167], ["H", "2i", 0.402, 0.5732, 0.7281], ["H", "2i", 0.4102, 0.7243, 0.8311], ["Fe", "1a", 0, 0, 0], ["Fe", "1d", 0.5, 0, 0], ["C", "2i", 0.1339, 0.8309, 0.4754], ["C", "2i", 0.2103, 0.968, 0.4942], ["C", "2i", 0.3476, 0.5168, 0.1518], ["C", "2i", 0.4386, 0.5854, 0.8382], ["O", "2i", 0.0916, 0.1658, 0.7845], ["O", "2i", 0.1095, 0.4509, 0.7845], ["O", "2i", 0.2747, 0.3258, 0.5397], ["O", "2i", 0.4054, 0.1983, 0.7985], ["S", "2i", 0.2187, 0.2907, 0.7256], ["F", "2i", 0.0461, 0.8323, 0.876], ["F", "2i", 0.2726, 0.9109, 0.0417], ["F", "2i", 0.3543, 0.1572, 0.14]], "relaxed_in": "r²SCAN+rVV10", "starting_structure": "a measured one from the Crystallography Open Database"}, "ground_state": {"method": "r²SCAN+rVV10", "program": "dft", "energy_above_hull_meV_per_atom": 128}, "notes_on_the_results": {"notes": ["By their coarse meshes of k-points, the list's energies can be several meV off.", "Its opposed Fe moments are equal, as in an antiferromagnet, and it counts as ferrimagnetic only because no symmetry relates their sites. Spins are opposed in all of the Fe1–Fe2 pairs at 3.65 Å.", "This is the lowest state found from ten collinear starts. The list's distances and energies, per Fe, are from rougher runs with fewer k-points, on the structure relaxed from parallel spins. With the two compared states relaxed and with the full k-points, this state lies 50 meV per Fe below parallel spins. The list leaves out further states, from −25 up."]}}